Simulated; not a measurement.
{"reaction": "ZnH(OEt) → Zn + EtOH", "what": "Reductive elimination of H–OEt from ethoxohydridozinc, in the gas", "ligands": {"OEt": "ethoxo"}, "about": "Each species is calculated as one uncharged molecule in vacuum, in its lowest form found, whatever its form in a real solid, liquid or vapour. Molecules are chosen to fill series, and some have never been made.", "series": ["Reductive elimination of H–OEt from MH(OEt), in the gas", "Reductive elimination of H–X from ZnHX, in the gas"], "method": {"program": "The DFT code, in Gaussian basis sets, with all electrons and scalar relativity (X2C).", "structures": "Shapes, conformers and spins were searched with the learned potential OrbMol-v2. The lowest few of each spin were then relaxed in PBE0-D3(BJ), which also gave the harmonic vibrations. That used x2c-TZVPPall on C and H, and the energies' basis on other atoms.", "energies": "Single points on those structures, each with a search for lower electronic states, in x2c-TZVPPall (quadruple zeta from K on) with added diffuse functions, and with no counterpoise correction. Open shells are unrestricted, and so is a singlet where that lowers it. Each species has the spin that is lowest in ωB97M-V, which is the main method. ωB97M(2) is a double hybrid.", "CCSD(T)": "On restricted Hartree–Fock orbitals, in x2c-TZVPPall, plus MP2's change on going to x2c-QZVPPall with added diffuse functions. Hf to Hg instead have cc-pwCVTZ-PP and cc-pwCVQZ-PP, with core potentials. The valence is correlated, with any shells just under it, and the rest is frozen. It isn't extrapolated to a complete basis.", "thermal_terms": "An ideal gas at 1 bar, of rigid rotors with PBE0-D3(BJ)'s unscaled harmonic vibrations. The entropy of modes under about 100 cm⁻¹ is damped by Grimme's formula. Only one conformer counts, so entropies and free energies of floppy molecules are rough. All the methods share these terms, and the spin–orbit shift.", "charges_and_bond_orders": "Intrinsic charges and spin populations come from the DFT code's own form of intrinsic atomic orbitals, and bond orders are Wiberg–Mayer indices in similar orbitals.", "spin_orbit_coupling": "Only degenerate radicals' first-order lowering is counted, from their PBE0 orbitals, or for a free atom from the DFT code's built-in PBE atom."}, "check_against_measurements": "This reaction counts as unchecked, as the check had too few cases like it. On 16 measured enthalpies of reductive elimination (of H2, CH4, SiH4 or a halogen, mostly from groups 13 and 14), ωB97M-V is off by a mean of 11 kJ/mol (3.7%), and passes the marks that were set beforehand.", "check_of_the_search": "Of 139 random reactions that were searched again, with 2.5 times the effort and other random starts, 0 of 263 species and 2 of 32 saddles came out over 4 kJ/mol lower. The largest fall in a barrier was 41 kJ/mol (13%). The reaction enthalpies moved by a mean of 0.1 kJ/mol (0.04%). That leaves out 1 whose repeat hadn't ended.", "products_less_reactants": {"enthalpy_at_298_K_kJ_per_mol": {"ωB97M-V": 23.5, "PBE0-D3(BJ)": 22.7, "r²SCAN-D4": 47.5, "ωB97M(2)": 29.9, "CCSD(T)": 35.6}, "agreement": "The 5 values agree on its sign. They span 25 kJ/mol, or 106% of ωB97M-V's.", "its_parts_kJ_per_mol": {"ωB97M-V electronic energy": 11.3, "spin–orbit shift": 0.0, "PBE0-D3(BJ) zero-point energy": 10.5, "heating to 298 K": 1.7}, "PBE0-D3(BJ)_entropy_at_298_K_J_per_mol_K": 101, "ωB97M-V_Gibbs_energy_at_1_bar_kJ_per_mol": {"298 K": -7, "500 K": -28, "700 K": -50}, "D3(BJ)_dispersion's_part_of_PBE0's_value_kJ_per_mol": 5.4}, "barrier": {"path": "One step, in the reactant's spin, in which a hydrogen moves from the centre to the ligand, which leaves. No other mechanism was searched, and one may be faster.", "search": "It's the lowest found in 24 tries with the learned potential OrbMol-v2, refined in PBE0-D3(BJ). It was followed downhill to both sides in PBE0-D3(BJ) too.", "check_against_measurements": "This reaction counts as unchecked, as the check had too few cases like it. A check on 9 measured activation energies (of β-hydride elimination from alkyls of B, Al and Ga, and of the decay of SiH4, Si2H6 and GeH4) missed its marks, as only 5 gave a saddle in PBE0. With ωB97M-V added for such saddles, 9 of the same cases give one, and ωB97M-V is off by a mean of 10 kJ/mol (6.3%), and most on Si2H6, whose saddle lies under its products. Its changes between like molecules are 83% off, and too few are clear for a verdict.", "from_the_separate_reactants_to_the_saddle_without_tunnelling": {"enthalpy_at_298_K_kJ_per_mol": {"ωB97M-V": 269.7, "PBE0-D3(BJ)": 252.6, "r²SCAN-D4": 246.1, "ωB97M(2)": 269.0, "CCSD(T)": 255.3}, "agreement": "The 5 values agree on its sign. They span 24 kJ/mol, or 9% of ωB97M-V's.", "its_parts_kJ_per_mol": {"ωB97M-V electronic energy": 278.2, "spin–orbit shift": 0.0, "PBE0-D3(BJ) zero-point energy": -9.0, "heating to 298 K": 0.6}, "PBE0-D3(BJ)_entropy_at_298_K_J_per_mol_K": 8, "ωB97M-V_Gibbs_energy_at_1_bar_kJ_per_mol": {"298 K": 267, "500 K": 266, "700 K": 265}, "D3(BJ)_dispersion's_part_of_PBE0's_value_kJ_per_mol": 0.7}, "saddle_in_PBE0-D3(BJ)": {"imaginary_wavenumber_cm⁻¹": 1093, "breaking": [{"bond": "Zn–H", "length_Å": 1.613, "order": 0.65}, {"bond": "Zn–O", "length_Å": 1.932, "order": 0.35}], "forming": [{"bond": "O–H", "length_Å": 1.667, "order": 0.32}], "moving_hydrogen's_intrinsic_charge_e": -0.07, "centre's_intrinsic_charge_e": 0.72, "atoms_Å": "Zn 0.000 0.000 0.000; H 1.113 -0.957 -0.669; C 1.484 0.925 -3.521; C 2.148 1.183 -2.185; O 1.455 0.613 -1.113; H 2.050 1.386 -4.334; H 1.419 -0.147 -3.715; H 0.471 1.335 -3.533; H 3.177 0.801 -2.193; H 2.228 2.265 -2.007"}}, "rates": {"method": "Transition-state theory for this one path, with no tunnelling or recrossing. It's capped where the step or its reverse would outrun the collisions of hard spheres 5 Å across. It's the forward rate alone, in the high-pressure limit, so a small molecule at a reactor's pressure can be far slower, and a surface far faster. The rates aren't checked against measurements, and an error of 10 kJ/mol changes one 8-fold at 300 °C. The methods share their entropies, whose error can be tenfold too, and isn't in the spread.", "200 °C": {"log10_of_the_rate_per_s": {"ωB97M-V": -16.4, "PBE0-D3(BJ)": -14.5, "r²SCAN-D4": -13.8, "ωB97M(2)": -16.3, "CCSD(T)": -14.8}, "spread_across_methods_in_powers_of_ten": 2.6, "in_ωB97M-V": {"set_by": "the saddle", "ΔH_kJ_per_mol": 269, "log10_of_the_prefactor_of_exp(−ΔH/RT)_per_s": 13.4}}, "300 °C": {"log10_of_the_rate_per_s": {"ωB97M-V": -11.1, "PBE0-D3(BJ)": -9.6, "r²SCAN-D4": -9.0, "ωB97M(2)": -11.0, "CCSD(T)": -9.8}, "spread_across_methods_in_powers_of_ten": 2.1, "in_ωB97M-V": {"set_by": "the saddle", "ΔH_kJ_per_mol": 269, "log10_of_the_prefactor_of_exp(−ΔH/RT)_per_s": 13.4}}, "400 °C": {"log10_of_the_rate_per_s": {"ωB97M-V": -7.4, "PBE0-D3(BJ)": -6.1, "r²SCAN-D4": -5.6, "ωB97M(2)": -7.3, "CCSD(T)": -6.3}, "spread_across_methods_in_powers_of_ten": 1.8, "in_ωB97M-V": {"set_by": "the saddle", "ΔH_kJ_per_mol": 269, "log10_of_the_prefactor_of_exp(−ΔH/RT)_per_s": 13.4}}}, "species": [{"species": "ZnH(OEt)", "name": "ethoxohydridozinc", "formula": "C2H6OZn", "spin": "singlet", "starts_relaxed": {"by the learned potential": 32, "by DFT, until clearly higher": 3}, "in_PBE0-D3(BJ)": {"bonds_to_the_centre": [{"ligand": "H", "count": 1, "distances_Å": {"Zn–H": 1.495}, "bond_order": 0.68, "relaxed_force_constant_N_per_m": 244, "ligand's_intrinsic_charge_e": -0.44}, {"ligand": "OEt", "count": 1, "distances_Å": {"Zn–O": 1.762}, "bond_order": 0.38, "relaxed_force_constant_N_per_m": 345, "ligand's_intrinsic_charge_e": -0.76}], "angles_degrees": {"H–Zn–O": [175]}, "centre's_charge_e": {"intrinsic": 1.2, "Bader": 0.94}, "dipole_moment_D": 1.18, "highest_filled_level_eV": -7.25, "orbital_gap_eV": 6.89, "zero_point_energy_kJ_per_mol": 199.9, "entropy_at_298_K_J_per_mol_K": 330, "strongest_harmonic_infrared_bands_[cm⁻¹,km/mol]": [[484, 61], [513, 68], [1185, 206], [2043, 90], [2990, 91]], "atoms_Å": "Zn 0.000 0.000 0.000; H -0.856 -1.209 -0.200; C 1.390 1.969 -1.942; C 1.603 2.298 -0.479; O 0.997 1.396 0.400; H 1.884 2.696 -2.592; H 1.797 0.981 -2.180; H 0.323 1.975 -2.188; H 2.681 2.326 -0.271; H 1.219 3.307 -0.278"}}, {"species": "Zn", "name": "zinc atom", "formula": "Zn", "spin": "singlet", "spins_tried": ["singlet", "triplet"], "in_PBE0-D3(BJ)": {"dipole_moment_D": 0.0, "highest_filled_level_eV": -6.69, "orbital_gap_eV": 6.14, "zero_point_energy_kJ_per_mol": 0.0, "entropy_at_298_K_J_per_mol_K": 161, "atoms_Å": "Zn 0.000 0.000 0.000"}}, {"species": "EtOH", "name": "ethanol", "formula": "C2H6O", "smiles": "CCO", "spin": "singlet"}], "run_times": ["search over shapes, conformers and spins, with the learned potential OrbMol-v2, 2 runs (9 to 10 atoms): 49 to 52 s each on 4 vCPUs (AMD EPYC).", "PBE0-D3(BJ) relaxations and vibrations, in the DFT code, 3 runs (1 to 10 atoms): 7 to 170 s each on 4 vCPUs (AMD EPYC).", "single points in four functionals, with PBE0's charges and bond orders, in the DFT code, 4 runs (1 to 10 atoms): 11 to 134 s each on 4 vCPUs (AMD EPYC).", "CCSD(T) in a triple-zeta basis, and MP2 in a quadruple-zeta one, in the DFT code, 3 runs (9 to 10 atoms): 7 to 65 s each on 8 vCPUs (AMD EPYC).", "CCSD(T) in a triple-zeta basis, and MP2 in a quadruple-zeta one, in the DFT code (1 atoms): 3 s on 4 vCPUs (AMD EPYC).", "search for the saddle point, with the learned potential OrbMol-v2 (10 atoms): 79 s on 4 vCPUs (Intel Xeon).", "PBE0-D3(BJ) saddle search and vibrations, in the DFT code (10 atoms): 273 s on 4 vCPUs (AMD EPYC)."]}